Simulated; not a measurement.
{"formula": "Fe2C2N3H3F5", "space_group": "C2/c", "property": "plasma frequency and Fermi velocity", "method": {"name": "r²SCAN", "program": "The DFT code and BoltzTraP2 26.3.1", "known_error": "In our tests on 28 metals, its plasma frequencies missed the measured ones by 13% in the median and were mostly too high, most of all in the magnets Fe and FeSn, at 1.7 and 2.6 times the measured."}, "notes": ["BoltzTraP2 interpolated the bands from 15874 irreducible k-points. The sums over the Fermi surface are at 300 K, without spin–orbit coupling. The plasma frequency is Drude's, unscreened. All electrons are taken to have one mean free path λ, which isn't calculated. Correlations that make electrons heavier are left out.", "These are the figures of the magnetic order that is given, and can change much with that order.", "The remaining notes are on the crystal's structure and ground state.", "Without a U, r²SCAN can turn an insulating oxide or halide with moments into a metal.", "r²SCAN can give a metal moments that are too large, or that the real one lacks, and can choose the wrong order."], "caution": "Some of these results are doubtful; see the notes after them.", "values": {"plasma_frequency_eV": 0.62, "rms_fermi_velocity_1e5_m_per_s": 1.05, "resistivity_times_mean_free_path_1e-16_ohm_m2": 143, "lowest_plasma_frequency_eV": 0.03, "highest_plasma_frequency_eV": 0.84, "resistivity_times_mean_free_path_along_best_axis_1e-16_ohm_m2": 78.2, "resistivity_times_mean_free_path_along_worst_axis_1e-16_ohm_m2": null}, "structure": {"cell": {"a": 11.699, "b": 9.462, "c": 7.479, "beta": 129.09}, "sites": [["Fe", "4a", 0, 0, 0], ["Fe", "4c", 0.25, 0.25, 0], ["C", "8f", 0.1177, 0.4552, 0.3818], ["N", "4e", 0, 0.3695, 0.25], ["N", "8f", 0.0755, 0.4122, 0.8345], ["H", "4e", 0, 0.2613, 0.25], ["H", "8f", 0.2294, 0.4193, 0.5071], ["F", "4e", 0, 0.076, 0.25], ["F", "8f", 0.1503, 0.139, 0.7091], ["F", "8f", 0.1522, 0.1386, 0.0878]], "relaxed_in": "r²SCAN", "starting_structure": "a measured one from the Crystallography Open Database"}, "ground_state": {"method": "r²SCAN", "program": "dft", "energy_above_hull_meV_per_atom": 98, "magnetic_order": "antiferromagnetic"}, "notes_on_the_results": {"notes": ["The plasma frequency is 0.84 eV at 11° from the normal to the ab plane, 0.67 along b and 0.03 at 11° from a, with a root mean square of 0.62. On their own k-mesh, these sums have 0.14 states per eV and atom at the Fermi level.", "The resistivity times λ is 78.2 × 10⁻¹⁶ Ω m² at 11° from the normal to the ab plane, 122 along b and 31000 at 11° from a, with a harmonic mean of 143. A product of over 999 isn't given as a value, since it is only rough, and the k-mesh's noise can make it far too low.", "A plasma frequency under 0.2 eV may be mostly the k-mesh's noise.", "The remaining notes are on the crystal's structure and ground state.", "The crystal's relaxation began in space group Imma with 30 atoms in the primitive cell, and didn't keep that symmetry.", "The ground state's Fermi level lies about 0.3 eV above a gap of about 1.5 eV, with 2 electrons between them for every 30 atoms."]}, "run_times": {"this_property": ["r²SCAN single point with band energies, 28 runs (30 atoms, 360 k-points, spin-polarised): from 2.1 min (bands at 320 k-points) to 6.1 min (bands at 1,250 k-points) on 16 vCPUs (AMD EPYC), summing to 1.8 h.", "BoltzTraP2, band interpolation and Boltzmann transport, 4 runs (30 atoms, 4 bands): from 3 s (121 irreducible k-points) to 41 s (2,602 irreducible k-points) on 4 vCPUs (AMD EPYC), summing to 50 s.", "BoltzTraP2, band interpolation and Boltzmann transport, 2 runs (30 atoms, 4 bands): 2.3 min (7,501 irreducible k-points) and 9.8 min (15,874 irreducible k-points) on 32 vCPUs.", "Together these used 36 vCPU-hours."]}}